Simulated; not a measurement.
{"formula": "AgCu3F9", "space_group": "P2_1/m", "property": "magnetic moments under pressure", "method": {"name": "r²SCAN, from cells of slightly less and more volume with the shape and atoms relaxed, at 0 K", "program": "dft", "known_error": "In our tests of r²SCAN on three strongly magnetic metals, the net moment's fall with pressure was within 12% of the measured one in two of them, but three times too small in YFe₂, and in 29 crystals whose d ln m/d ln V was 1 or more, another meta-GGA found no magnetic order in half, and typically differed by a factor of two in the rest."}, "notes": ["The remaining notes are on the crystal's structure and ground state.", "A non-collinear magnetic order, of which none was calculated, may be lower.", "Without a U, r²SCAN can turn an insulating oxide or halide with moments into a metal.", "r²SCAN can give a metal moments that are too large, or that the real one lacks, and can choose the wrong order."], "caution": "The crystal's structure or ground state is in some doubt; see the notes after the results.", "values": {"log_moment_slope_with_log_volume": -0.19, "hydrostatic_bulk_modulus_GPa": 70.7}, "structure": {"cell": {"a": 5.288, "b": 7.487, "c": 7.912, "beta": 94.61}, "sites": [["Ag", "2e", 0.0322, 0.25, 0.4247], ["Cu", "2a", 0, 0, 0], ["Cu", "4f", 0.4661, 0.003, 0.6882], ["F", "2e", 0.0888, 0.25, 0.9907], ["F", "2e", 0.359, 0.25, 0.6618], ["F", "2e", 0.4408, 0.25, 0.3053], ["F", "4f", 0.1601, 0.5482, 0.7956], ["F", "4f", 0.2704, 0.5439, 0.4719], ["F", "4f", 0.3133, 0.5504, 0.1235]], "relaxed_in": "r²SCAN", "starting_structure": "a calculated one from the Alexandria database"}, "ground_state": {"method": "r²SCAN", "program": "dft", "energy_above_hull_meV_per_atom": 9, "magnetic_order": "ferrimagnetic", "kind_of_order_is_decided_in_this_method": false}, "notes_on_the_results": {"notes": ["With 2% less and more volume (steps of 0.02 in ln V), and the shape and atoms relaxed, in the same magnetic order, the pressure changes by +1.50 and −1.33 GPa, which is a bulk modulus of 70.7 GPa. Each 1% of volume changes a by 0.32%, b by 0.32% and c by 0.35%, and the angles too.", "The integral of the spin density's size, which is 0.35 μB per atom, changes by +0.37% when squeezed and by −0.40% when stretched, so d ln m/d ln V is −0.19. The net moment changes by −0.007 and +0.011 μB per formula unit.", "The remaining notes are on the crystal's structure and ground state.", "The magnetic order is undecided, since the lowest states are too close to rank with confidence."]}, "run_times": {"this_property": ["r²SCAN relaxation in a fixed cell, 7 runs (26 atoms, 300 k-points, spin-polarised): from 89 s (3 steps) to 2.7 min (5 steps) on 16 vCPUs (AMD EPYC), summing to 16 min."]}}